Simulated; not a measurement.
{"formula": "Y3Ru2Ir", "space_group": "P4/mmm", "property": "plasma frequency and Fermi velocity", "method": {"name": "r²SCAN", "program": "The DFT code and BoltzTraP2 26.3.1", "known_error": "In our tests on 28 metals, its plasma frequencies missed the measured ones by 13% in the median and were mostly too high, most of all in the magnets Fe and FeSn, at 1.7 and 2.6 times the measured."}, "notes": ["BoltzTraP2 interpolated the bands from 424 irreducible k-points. The sums over the Fermi surface are at 300 K, without spin–orbit coupling. The plasma frequency is Drude's, unscreened. All electrons are taken to have one mean free path λ, which isn't calculated. Correlations that make electrons heavier are left out."], "values": {"plasma_frequency_eV": 5.94, "rms_fermi_velocity_1e5_m_per_s": 7.3, "resistivity_times_mean_free_path_1e-16_ohm_m2": 10.6, "lowest_plasma_frequency_eV": 5.85, "highest_plasma_frequency_eV": 5.99, "resistivity_times_mean_free_path_along_best_axis_1e-16_ohm_m2": 10.2, "resistivity_times_mean_free_path_along_worst_axis_1e-16_ohm_m2": 11.6}, "structure": {"cell": {"a": 3.4, "c": 10.178}, "sites": [["Y", "1a", 0, 0, 0], ["Y", "2g", 0, 0, 0.3309], ["Ru", "2h", 0.5, 0.5, 0.1666], ["Ir", "1d", 0.5, 0.5, 0.5]], "relaxed_in": "r²SCAN", "starting_structure": "a calculated one from the Alexandria database"}, "ground_state": {"method": "r²SCAN", "program": "dft", "energy_above_hull_meV_per_atom": 52, "magnetic_order": "none"}, "notes_on_the_results": {"notes": ["The plasma frequency is 5.99 eV in the ab plane and 5.85 along c, with a root mean square of 5.94. On their own k-mesh, these sums have 0.50 states per eV and atom at the Fermi level.", "The resistivity times λ is 10.2 × 10⁻¹⁶ Ω m² in the ab plane and 11.6 along c, with a harmonic mean of 10.6."]}, "run_times": {"this_property": ["r²SCAN single point with band energies, 2 runs (6 atoms, 384 k-points): 15 s (bands at 72 k-points) and 18 s (bands at 180 k-points) on 4 vCPUs (AMD EPYC).", "r²SCAN single point with band energies, 3 runs (6 atoms, 384 k-points): from 6 s (bands at 424 k-points) to 8 s (bands at 320 k-points) on 16 vCPUs (AMD EPYC), summing to 21 s.", "BoltzTraP2, band interpolation and Boltzmann transport, 3 runs (6 atoms, 6 bands): from 10 s (72 irreducible k-points) to 14 s (424 irreducible k-points) on 4 vCPUs (AMD EPYC), summing to 36 s.", "Together these used 10 vCPU-minutes."]}}